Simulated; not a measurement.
{"formula": "Nb15MoO40F", "space_group": "C2", "property": "elastic stiffness", "method": {"name": "r²SCAN, from the stresses under strains of about 1% with the atoms relaxed, at 0 K", "program": "dft", "known_error": "In our tests of r²SCAN on semiconductors and insulators without moments, the bulk modulus was typically 6% from the measured one (167 crystals), and the shear modulus 4%, mostly too high (57)."}, "notes": ["The constants are the independent ones, in Voigt's notation, with x along a and y in the plane of a and b.", "The first three moduli are a polycrystal's, as Hill's means of Reuss's and Voigt's bounds, and they give the sound speeds and the Debye temperature. The hydrostatic bulk modulus is a single crystal's, in the limit of zero pressure. The minimum conductivity is Cahill's estimate of what vibrations alone would carry in the same solid fully disordered, at high temperature, and isn't the crystal's.", "An elastically stable crystal can still have unstable vibrations.", "The remaining notes are on the crystal's structure and ground state.", "The gap in r²SCAN is typically 20 to 30% too narrow, by our tests."], "structure": {"cell": {"a": 22.294, "b": 3.861, "c": 20.269, "beta": 114.35}, "sites": [["Nb", "2a", 0, 0, 0], ["Nb", "4c", 0.0051, 0.004, 0.2713], ["Nb", "4c", 0.0984, 0.5077, 0.6873], ["Nb", "4c", 0.13, 1.0041, 0.9217], ["Nb", "4c", 0.1355, 0.9523, 0.1935], ["Nb", "4c", 0.1403, 0.9916, 0.4652], ["Nb", "4c", 0.2288, 0.4969, 0.6109], ["Nb", "4c", 0.2349, 0.5021, 0.8834], ["Mo", "2b", 0, 0.2497, 0.5], ["O", "4c", 0.0117, 0.5027, 0.7174], ["O", "4c", 0.0187, 0.501, 0.5783], ["O", "4c", 0.0663, 1.0018, 0.8246], ["O", "4c", 0.0661, 0.9899, 0.0968], ["O", "4c", 0.0697, -0.0025, 0.2388], ["O", "4c", 0.0683, 1.005, 0.9628], ["O", "4c", 0.0708, 1.0021, 0.5128], ["O", "4c", 0.0711, 0.9989, 0.3762], ["O", "4c", 0.0733, 1.0035, 0.6859], ["O", "4c", 0.1376, 0.4866, 0.199], ["O", "4c", 0.1492, 0.5025, 0.9173], ["O", "4c", 0.1513, 0.4982, 0.4935], ["O", "4c", 0.1549, 0.502, 0.6414], ["O", "4c", 0.1578, 0.5026, 0.7801], ["O", "4c", 0.2043, 1.0021, 0.0218], ["O", "4c", 0.2063, -0.0043, 0.1589], ["O", "4c", 0.2079, 0.993, 0.2985], ["O", "4c", 0.2083, 1.001, 0.4354], ["O", "4c", 0.2112, 0.9984, 0.584], ["O", "4c", 0.2108, 1.0022, 0.8857], ["F", "2a", 0, 0.4992, 0]], "relaxed_in": "r²SCAN", "starting_structure": "a calculated one from the Materials Project"}, "values": {"bulk_modulus_GPa": 169, "shear_modulus_GPa": 64.6, "young_modulus_GPa": 172, "poisson_ratio": 0.33, "elastically_stable": true, "elastic_constants_GPa": {"C11": 300, "C12": 128, "C13": 94.7, "C22": 303, "C23": 99.2, "C33": 278, "C44": 49.3, "C55": 71.8, "C66": 41.8, "C15": -37.8, "C25": -10.7, "C35": 27.1, "C46": 3.7}, "density_g_per_cm3": 4.49, "hydrostatic_bulk_modulus_GPa": 168, "bulk_modulus_bounds_GPa": [168, 169], "shear_modulus_bounds_GPa": [59.3, 69.9], "universal_anisotropy_index": 0.9, "bulk_over_shear_modulus": 2.61, "young_moduli_along_x_y_z_GPa": [211, 235, 213], "linear_compressibilities_along_x_y_z_per_TPa": [1.92, 1.76, 2.27], "longitudinal_sound_speed_km_per_s": 7.53, "transverse_sound_speed_km_per_s": 3.79, "mean_sound_speed_km_per_s": 4.25, "debye_temperature_K": 526, "minimum_lattice_thermal_conductivity_W_per_m_K": 1.5}, "measured": ["Measured: density 4.52 g/cm³ (X-ray density, X-ray diffraction).", "Measured: density 4.48 g/cm³ (directly measured)."], "ground_state": {"method": "r²SCAN", "program": "dft", "energy_above_hull_meV_per_atom": 16, "magnetic_order": "none"}, "run_times": {"this_property": ["r²SCAN relaxation in a fixed cell for the elastic constants, 9 runs (57 atoms, 40 k-points): from 87 s (5 steps) to 8.5 min (20 steps) on 16 vCPUs (AMD EPYC), summing to 38 min."]}}